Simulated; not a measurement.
{"formula": "TlCeMgBr6", "space_group": "P-31c", "property": "magnetic ground state among collinear orders", "method": {"name": "r²SCAN+U (U = 1 eV on Ce)", "program": "dft", "known_error": "On oxides and halides of Ce and uranium we have tested it on only two measured magnets, which are too few to give its error."}, "notes": ["The moments are spins alone, and a site's is that within a sphere whose radius is about 0.4 of its atom's shortest bond.", "The values with spin–orbit coupling rest on a further run, with no atom moved and the spins started along c. All the others leave it out. A small change in Ce's spin doesn't show that the coupling matters little.", "This is the lowest state found from seven collinear starts.", "The electrons with a U may settle in several states, and this is the lowest that a search found in this cell. The moment on Ce is the spin alone, without the orbital moment, which opposes the spin and is usually larger.", "In our tests on UO₂, CeO₂ and CeF₃, the gap in r²SCAN+U was about 1 to 3 eV too narrow (against the measured gaps in Chen and Kaltsoyannis, J. Phys. Chem. C 126, 11426, 2022; Lukens et al., Chemical Science, 2023; and Itoh et al., Journal of Luminescence, 2009)."], "caution": "Some of these results are doubtful; see the notes after them.", "structure": {"cell": {"a": 7.298, "c": 14.202}, "sites": [["Tl", "2b", 0, 0, 0], ["Ce", "2c", "1/3", "2/3", 0.25], ["Mg", "2d", "2/3", "1/3", 0.25], ["Br", "12i", 0.024, 0.3801, 0.6379]], "relaxed_in": "r²SCAN+U (U = 1 eV on Ce)", "starting_structure": "a calculated one from the Alexandria database"}, "values": {"magnetic_order": "ferromagnetic", "kind_of_order_is_decided_in_this_method": false, "net_moment_μB_per_formula_unit": 1.0, "magnetisation_T": 0.036, "site_moments_μB": {"Ce": 1.01}, "with_spin_orbit": {"sizes_of_spin_moments_μB": {"Ce": 1.0}, "net_spin_moment_μB_per_formula_unit": 0.99}, "without_it_on_the_same_k_points": {"sizes_of_spin_moments_μB": {"Ce": 1.01}, "net_spin_moment_μB_per_formula_unit": 1.0}}, "ground_state": {"method": "r²SCAN+U", "program": "dft", "energy_above_hull_meV_per_atom": 41}, "notes_on_the_results": {"notes": ["The magnetic order is undecided, since the lowest states are too close to rank with confidence. One of them has opposed spins and no net moment, and the values are for another. The spins lie 7.3 Å or more apart and hardly couple, so they would be paramagnetic at all but the lowest temperatures."]}}